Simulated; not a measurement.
{"formula": "Sc2FeRu3", "space_group": "R-3m", "property": "electric field gradients and quadrupole couplings", "method": {"name": "r²SCAN", "program": "dft", "known_error": "In our tests on 74 crystals, none a known magnet or with a U, 83 quadrupole couplings lay typically 10% from the measured ones, but small ones can be far off, and in four salts with nearly degenerate d orbitals Fe's Mössbauer splittings were mostly 1.6 to 3 times too large."}, "notes": ["The gradients are for atoms at rest. Vzz is the tensor's principal value of largest size. A coupling is the size of eQVzz/h, for the isotope's tabulated quadrupole moment Q (Stone, IAEA, INDC(NDS)-0833, 2021).", "The gradients are those of the magnetic state, whose order, uneven filling of the orbitals or slight distortion can give a site a gradient or an asymmetry that the structure's symmetry forbids. Where it makes a site's atoms differ, the largest is given. An NQR line leaves out the hyperfine field of that order, which would split it.", "The remaining notes are on the crystal's structure and ground state.", "r²SCAN puts the magnetic metals Cr, Fe and Co too low in energy beside many of their compounds, so one that has been made can seem unstable, most of all where that element is among its competing phases.", "r²SCAN can give a metal moments that are too large, or that the real one lacks, and can choose the wrong order."], "caution": "Some of these results are doubtful; see the notes after them.", "values": {"sites": {"Sc": {"Vzz_1e21_V_per_m2": -0.21, "asymmetry": 0.0, "Vzz_axis": "along c (towards a neighbouring Sc)", "isotope": "45Sc", "quadrupole_coupling_size_MHz": 1.14, "highest_NQR_line_MHz": 0.244}, "Fe": {"Vzz_1e21_V_per_m2": -3.33, "asymmetry": 0.0}, "Ru": {"Vzz_1e21_V_per_m2": 3.37, "asymmetry": 0.5, "isotope": "101Ru", "quadrupole_coupling_size_MHz": 37.4, "highest_NQR_line_MHz": 10.7}}}, "structure": {"cell": {"a": 5.208, "c": 12.104}, "sites": [["Sc", "6c", 0, 0, 0.3749], ["Fe", "3a", 0, 0, 0], ["Ru", "9d", 0.5, 0, 0.5]], "relaxed_in": "r²SCAN", "starting_structure": "a calculated one from the Alexandria database"}, "ground_state": {"method": "r²SCAN", "program": "dft", "energy_above_hull_meV_per_atom": 24, "magnetic_order": "ferromagnetic"}, "notes_on_the_results": {"notes": ["At Fe and Ru, a coarser mesh of k-points may change the gradient by up to a quarter, or by 0.04 × 10²¹ V/m² where it is small."]}, "run_times": {"this_property": ["r²SCAN single point with electric field gradients, 2 runs (6 atoms, spin-polarised): 28 s (13×13×13 k-mesh) and 50 s (16×16×16 k-mesh) on 16 vCPUs."]}}